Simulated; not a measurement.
{"formula": "C34H20N2O8", "space_group": "P-1", "property": "spin–orbit splittings at the band edges", "method": {"name": "r²SCAN with spin–orbit coupling", "program": "dft", "known_error": "In our tests on 11 semiconductors with no atom heavier than tellurium, r²SCAN's split-off energies were typically 5% under the measured ones (in Carrier and Wei, arXiv:cond-mat/0403409), while its gaps are usually too narrow, and its spin splittings have had only one test against measurement (Sakano et al., arXiv:1205.3005)."}, "notes": ["The bands, and so the gap, were made self-consistent with spin–orbit coupling, with no atom moved.", "The crystal has an inversion, which with time reversal keeps every level twofold, so no band's spins are split.", "Coordinates of k are in the reciprocal axes of the conventional cell."], "caution": "The crystal's structure or ground state is in some doubt; see the notes after the results.", "structure": {"cell": {"a": 7.184, "b": 8.675, "c": 10.739, "alpha": 79.06, "beta": 76.64, "gamma": 77.04}, "sites": [["C", "2i", 0.0441, 0.4214, 0.2501], ["C", "2i", 0.0415, 0.468, 0.3764], ["C", "2i", 0.0112, 0.1414, 0.8081], ["C", "2i", 0.055, 0.9655, 0.37], ["C", "2i", 0.1095, 0.9315, 0.2399], ["C", "2i", 0.1209, 0.0751, 0.551], ["C", "2i", 0.1292, 0.5643, 0.5384], ["C", "2i", 0.1757, 0.0418, 0.4173], ["C", "2i", 0.1773, 0.5332, 0.4119], ["C", "2i", 0.1702, 0.7134, 0.8277], ["C", "2i", 0.1815, 0.1779, 0.731], ["C", "2i", 0.2373, 0.6356, 0.6078], ["C", "2i", 0.2361, 0.1445, 0.6036], ["C", "2i", 0.281, 0.9752, 0.1601], ["C", "2i", 0.3411, 0.0843, 0.3341], ["C", "2i", 0.3249, 0.6103, 0.8972], ["C", "2i", 0.3932, 0.0507, 0.2069], ["H", "2i", -0.0341, 0.1677, 0.9065], ["H", "2i", 0.0365, 0.7405, 0.8992], ["H", "2i", 0.217, 0.8264, 0.7834], ["H", "2i", 0.3205, 0.9488, 0.0617], ["H", "2i", 0.3099, 0.5576, 0.3461], ["H", "2i", 0.275, 0.233, 0.768], ["H", "2i", 0.3714, 0.1749, 0.5465], ["H", "2i", 0.4331, 0.1453, 0.3667], ["H", "2i", 0.4559, 0.6169, 0.0357], ["H", "2i", 0.5228, 0.0864, 0.1449], ["O", "2i", 0.1623, 0.4319, 0.15], ["O", "2i", 0.3598, 0.6854, 0.981], ["O", "2i", 0.3895, 0.6834, 0.569], ["O", "2i", 0.404, 0.4749, 0.8755], ["N", "2i", 0.1257, 0.6406, 0.7321]], "relaxed_in": "r²SCAN+rVV10", "starting_structure": "a measured one from the Crystallography Open Database"}, "values": {"r²SCAN_gap_without_the_coupling_eV": 0.96, "r²SCAN_gap_with_the_coupling_eV": 0.96, "valence_top_at": "near k = (0.52, 0.5, 0.15)", "conduction_bottom_at": "zone-boundary point k = (0, 0.5, 0)", "valence_spin_splitting_meV": 0, "valence_spin_splitting_coefficient_α_eV_Å": 0, "conduction_spin_splitting_meV": 0, "conduction_spin_splitting_coefficient_α_eV_Å": 0}, "ground_state": {"method": "r²SCAN+rVV10", "program": "dft", "energy_above_hull_meV_per_atom": 193, "magnetic_order": "none"}, "notes_on_the_results": {"notes": ["Without the coupling, neither edge is a threefold level that lies clear of the other bands, so no split-off energy is given.", "The remaining notes are on the crystal's structure and ground state.", "Its volume ends 6% smaller than in the measured structure from which it began. The calculation leaves out thermal and zero-point expansion.", "In our tests on crystals of molecules, so narrow a gap in r²SCAN+rVV10 was typically 25 to 40% narrower than HSE06's, which may itself be too narrow."]}, "run_times": {"this_property": ["r²SCAN single point, 2 runs (64 atoms): 15 s (18 k-points) and 42 s (72 k-points) on 16 vCPUs (Intel Xeon).", "r²SCAN single point with band energies, 2 runs (64 atoms, 48 k-points): 30 s (bands at 37 k-points) and 59 s (bands at 128 k-points) on 16 vCPUs (Intel Xeon).", "r²SCAN+SOC single point with band energies (64 atoms, 30 k-points, with a search for the band edges over many further k-points): 59 s on 16 vCPUs (Intel Xeon).", "Together these used 55 vCPU-minutes."]}}